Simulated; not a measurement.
{"subject": "A step of wet etching: the Si–O bond of Si(OH)₂–O in the ring Si(OH)₂O(Si(OH)₂O)₃, attacked in water by water, helped by H₃PO₄, with 3 further water molecules", "context": "The cluster is a free molecule that stands for one site of SiO₂, with no lattice to hold it. The etchant is met in hot phosphoric acid. Clusters and etchants are crossed systematically, so this needn't be a workable etch, and one step's rate isn't a film's etch rate.", "cluster_smiles": "O[Si]1(O)O[Si](O)(O)O[Si:1](O)(O)[O:2][Si](O)(O)O1", "etchant_smiles": "[OH2:3].OP(O)(O)=O", "numbered_atoms": "1 is the centre, 2 leaves it, and 3 or an atom like it attacks. Protons on N, O, S and halogens are free to move, so the names are of the starting forms.", "total_charge": 0, "method": {"search": "A learned potential (OrbMol-v2), with a correction for the solvent that we fitted to DFT, searched at random for the complexes, intermediates and saddles, with protons passing directly or by way of the other molecules. It kept only paths on which the named etchant breaks the named bond, though a water may bind the centre too, and which leave the cluster's other bonds whole. So an attack by another of the molecules, on another bond or on a capping group may be faster. Most of that search ran on a quicker network that we taught to copy the potential, which then refined the lowest. All structures are closed shells, so no path by way of radicals, or of the solid's own electrons and holes, was searched.", "structures_and_vibrations": "B3LYP-D4 in PySCF, in a C-PCM continuum of water with SMD's radii (but at least 2 Å for metals), then converged the lowest candidates, followed each saddle downhill to both its ends by relaxations in short steps, and gave the vibrations, by differences of its forces. Its basis is def2-SVP on H to F, and def2-TZVP on heavier atoms without the main groups' f functions, with diffuse functions on N, chalcogens and halogens. Every structure, vibration and energy here is from DFT or beyond. ", "energies": "Final energies are single points by PySCF, in the def2-TZVPD basis with density fitting, in SMD's continuum of water at 25 °C, with SMD18's radii for Br and I and at least 2 Å for each metal. Elements past Kr have def2's scalar-relativistic core potentials, and there is no other relativity, no spin–orbit coupling and no counterpoise correction. The second continuum is C-PCM, with 1.2 times the van der Waals radii (1.32 Å for H, and at least 2.4 Å for metals) and no surface tensions. The values in a vacuum are on the same structures. There most ions with two or more negative charges don't bind their last electrons, which only the basis holds in. CCSD(T) is a composite estimate of its basis limit in a vacuum, with ωB97M-V's solvation energy added: Hartree–Fock in quadruple zeta, MP2's correlation extrapolated from triple and quadruple zeta (both by PySCF), and Psi4's DLPNO-CCSD(T) less its local MP2 in triple zeta, with its normal cut-offs, but for a tight one on pairs and looser ones on triples. The bases are jun-cc-pV(n+d)Z for H, B to F and Al to Cl, cc-pwCVnZ for the d block, and aug-cc-pwCVnZ less its highest diffuse shell for the heavier p block, with core potentials from Cu on. The d block's outer cores and the heavier p block's d shells are correlated, and other cores are frozen. On 14 small reactions of ours, the local approximation was 0.014 eV (0.6% of their mean size) from canonical CCSD(T) on average, and at most 0.04 eV (3%), and bound every complex a little too weakly.", "charges_and_bond_orders": "Charges, Wiberg's bond orders (both in intrinsic atomic orbitals) and frontier levels are ωB97M-V's in SMD. Atoms are numbered by their lines in that point's own structure, and angles are in degrees.", "free_energies": "A free energy adds to each method's energy the zero-point and thermal terms of a rigid rotor and harmonic oscillator, with Grimme's free-rotor entropy for soft modes, at 1 mol/L. Each state is the lowest arrangement that was found for it, with no symmetry number or entropy of conformers, so values are for one bond. Changes of conformer and of hydrogen bonds, the moves of protons away from an intermediate's centre or within the reactants' and products' complexes, and a metal's uptake of water are all taken to be fast.", "barriers_and_rates": "The barrier is the largest rise in free energy along the path, from the separate reactants, their complex, or any intermediate that is reached before that rise's top. B3LYP-D4, with estimated thermal terms, judges which minima off the path are so reached. But where such a minimum seemed deep enough to raise the barrier, and its way in lay within about 30 kJ/mol of that top, ωB97M-V at 25 °C settles it for all methods. Every method's barrier is along the path that is lowest by ωB97M-V, which needn't be its own lowest. Rates are Eyring's, with no tunnelling or recrossing. The continuum is that of pure water at 25 °C at every temperature, which is a rough stand-in for a hot or concentrated bath, and its own entropy is counted in the energy. Bringing molecules together costs a gas's entropy here, so a barrier from the separate reactants probably grows too fast with temperature, by roughly 15 kJ/mol in 100 K, and these rates give no reliable activation energy."}, "known_errors": "These calculations missed their check against measurements, in every method. On 31 measured rates of molecules in water, ωB97M-V's barriers are 13 kJ/mol (17%) off on average, which is over a hundredfold in rate. It orders 49 of 53 clearly different pairs of molecules' rates rightly, but its differences are about as far off as the measured ones are large. Against 19 etch rates of Si, Ge and their compounds, each taken as one site's barrier, it's 27 kJ/mol (30%) off, and orders only 16 of 21 clear pairs rightly, so it doesn't predict selectivities. Its 22 activation energies are 30 kJ/mol (51%) too low on average. No molecule tested an oxidation, fluoride's attack on Si, or any bond of Si or Ge but Si–O, and nothing tested HfO₂, ZrO₂, a low-k film or any III–V compound but AlN. For Si–O bonds, ωB97M-V's barriers are 13 kJ/mol (19%) too high on average for four methylsiloxanes with H₃O⁺ and OH⁻, but 30 (30%) too low against six etch rates of silica. Water's own path also runs in such a bath, so a barrier above water's doesn't mean that this etchant slows the step. In our own tests, three new searches in place of the one, with an earlier and less thorough way of following them up, moved 102 barriers by 4 kJ/mol (6%) on average, 13 of them by over 10, and by at most 26. Converging and vibrating the structures again in a triple-zeta basis on every atom moved 21 smaller cases' barriers by 1.2 kJ/mol (1.4%) on average, and by at most 4. The forces leave out the grid's response. Adding it, on a finer grid, moved 34 structures' free energies by 0.3 kJ/mol on average (0.4% of a typical barrier), and by at most 3.", "separate_reactants": {"about": "The zero of every level is the cluster alone at 1 mol/L, and the etchant together with its waters at 1 mol/L, each in the continuum.", "cluster": {"centre": "Si9", "centre's_charge": 1.97, "centre's_neighbours": [{"atoms": "Si9–O12", "group": "O(Si), which leaves", "length_ang": 1.638, "bond_order": 0.69, "charge": -1.02, "hydrogen_bonds_accepted": 0}, {"atoms": "Si9–O8", "group": "O(Si)", "length_ang": 1.635, "bond_order": 0.7, "charge": -1.02, "hydrogen_bonds_accepted": 0, "angle_from_the_leaving_atom": 107}, {"atoms": "Si9–O10", "group": "OH", "length_ang": 1.62, "bond_order": 0.79, "charge": -0.9, "hydrogen_bonds_accepted": 0, "angle_from_the_leaving_atom": 112}, {"atoms": "Si9–O11", "group": "OH", "length_ang": 1.625, "bond_order": 0.77, "charge": -0.91, "hydrogen_bonds_accepted": 0, "angle_from_the_leaving_atom": 111}], "highest_filled_eV": -11.429, "lowest_empty_eV": 0.392}, "etchant_with_its_waters": {"molecules": "H₃PO₄ + 4 H₂O", "highest_filled_eV": -11.133}}, "mechanism": "associative: the centre takes a new group, and the bond breaks afterwards", "lowest_path_found": [{"point": "the reactants' complex", "molecules": "Si₄H₈O₁₂ + H₃PO₄ + 4 H₂O", "free_energy_at_25_C_kJ_per_mol": {"ωB97M-V": -14.3, "PBE0-D3(BJ)": -30.9, "r²SCAN-D4": -31.3, "LC-ωPBE-D3(BJ)": -18.4, "ωB97M-V in C-PCM": -17.3}, "energy_without_thermal_terms_by_ωB97M-V_kJ_per_mol": -83.3, "centre": "Si9", "centre's_charge": 1.97, "centre's_neighbours": [{"atoms": "Si9–O12", "group": "O(Si), which leaves", "length_ang": 1.612, "bond_order": 0.73, "charge": -1.02, "hydrogen_bonds_accepted": 0}, {"atoms": "Si9–O8", "group": "O(Si)", "length_ang": 1.625, "bond_order": 0.71, "charge": -1.01, "hydrogen_bonds_accepted": 0, "angle_from_the_leaving_atom": 111}, {"atoms": "Si9–O10", "group": "OH", "length_ang": 1.635, "bond_order": 0.73, "charge": -0.89, "hydrogen_bonds_accepted": 1, "angle_from_the_leaving_atom": 111}, {"atoms": "Si9–O11", "group": "OH", "length_ang": 1.629, "bond_order": 0.77, "charge": -0.91, "hydrogen_bonds_accepted": 0, "angle_from_the_leaving_atom": 106}]}, {"point": "saddle 1", "what": "Between the two ends of its descents, Si9–O17 forms.", "unstable_mode_per_cm": "127i", "that_mode_mostly_changes": ["Si9–O17"], "free_energy_at_25_C_kJ_per_mol": {"ωB97M-V": 55.5, "PBE0-D3(BJ)": 51.1, "r²SCAN-D4": 46.1, "LC-ωPBE-D3(BJ)": 56.2, "ωB97M-V in C-PCM": 61.4}, "energy_without_thermal_terms_by_ωB97M-V_kJ_per_mol": -27.9, "centre": "Si9", "centre's_charge": 1.91, "centre's_neighbours": [{"atoms": "Si9–O12", "group": "O(Si), which leaves", "length_ang": 1.698, "bond_order": 0.6, "charge": -1.01, "hydrogen_bonds_accepted": 1}, {"atoms": "Si9–O8", "group": "O(Si)", "length_ang": 1.618, "bond_order": 0.71, "charge": -1.01, "hydrogen_bonds_accepted": 0, "angle_from_the_leaving_atom": 101}, {"atoms": "Si9–O10", "group": "OH", "length_ang": 1.638, "bond_order": 0.76, "charge": -0.88, "hydrogen_bonds_accepted": 1, "angle_from_the_leaving_atom": 98}, {"atoms": "Si9–O11", "group": "OH", "length_ang": 1.655, "bond_order": 0.71, "charge": -0.86, "hydrogen_bonds_accepted": 1, "angle_from_the_leaving_atom": 99}, {"atoms": "Si9–O17", "group": "OH₂", "length_ang": 2.292, "bond_order": 0.21, "charge": -0.74, "hydrogen_bonds_accepted": 0, "angle_from_the_leaving_atom": 179}]}, {"point": "intermediate 1", "what": "an adduct", "molecules": "Si₄H₁₀O₁₃ + H₃PO₄ + 3 H₂O", "free_energy_at_25_C_kJ_per_mol": {"ωB97M-V": 27.9, "PBE0-D3(BJ)": 22.7, "r²SCAN-D4": 19.8, "LC-ωPBE-D3(BJ)": 23.1, "ωB97M-V in C-PCM": 31.4}, "energy_without_thermal_terms_by_ωB97M-V_kJ_per_mol": -44.1, "centre": "Si9", "centre's_charge": 1.89, "centre's_neighbours": [{"atoms": "Si9–O12", "group": "O(Si), which leaves", "length_ang": 1.723, "bond_order": 0.59, "charge": -1.03, "hydrogen_bonds_accepted": 0}, {"atoms": "Si9–O8", "group": "O(Si)", "length_ang": 1.648, "bond_order": 0.66, "charge": -1.01, "hydrogen_bonds_accepted": 0, "angle_from_the_leaving_atom": 97}, {"atoms": "Si9–O10", "group": "OH", "length_ang": 1.657, "bond_order": 0.74, "charge": -0.91, "hydrogen_bonds_accepted": 0, "angle_from_the_leaving_atom": 95}, {"atoms": "Si9–O11", "group": "OH₂", "length_ang": 1.935, "bond_order": 0.37, "charge": -0.7, "hydrogen_bonds_accepted": 0, "angle_from_the_leaving_atom": 177}, {"atoms": "Si9–O25", "group": "OH", "length_ang": 1.692, "bond_order": 0.65, "charge": -0.85, "hydrogen_bonds_accepted": 1, "angle_from_the_leaving_atom": 94}]}, {"point": "saddle 2", "what": "Between the two ends of its descents, Si9–O12 breaks, H42 moves from O24 to O12, H43 moves from O11 to O25 and H44 moves from O25 to O21.", "unstable_mode_per_cm": "527i", "that_mode_mostly_changes": ["O11–H43", "O25–H43"], "free_energy_at_25_C_kJ_per_mol": {"ωB97M-V": 61.2, "PBE0-D3(BJ)": 55.0, "r²SCAN-D4": 45.2, "LC-ωPBE-D3(BJ)": 56.0, "ωB97M-V in C-PCM": 63.5}, "energy_without_thermal_terms_by_ωB97M-V_kJ_per_mol": -15.6, "centre": "Si9", "centre's_charge": 1.9, "centre's_neighbours": [{"atoms": "Si9–O12", "group": "OH(Si), which leaves", "length_ang": 1.935, "bond_order": 0.37, "charge": -0.86, "hydrogen_bonds_accepted": 0}, {"atoms": "Si9–O8", "group": "O(Si)", "length_ang": 1.632, "bond_order": 0.69, "charge": -1.01, "hydrogen_bonds_accepted": 0, "angle_from_the_leaving_atom": 90}, {"atoms": "Si9–O10", "group": "OH", "length_ang": 1.651, "bond_order": 0.74, "charge": -0.89, "hydrogen_bonds_accepted": 0, "angle_from_the_leaving_atom": 85}, {"atoms": "Si9–O11", "group": "OH", "length_ang": 1.781, "bond_order": 0.52, "charge": -0.78, "hydrogen_bonds_accepted": 1, "angle_from_the_leaving_atom": 180}, {"atoms": "Si9–O17", "group": "OH", "length_ang": 1.668, "bond_order": 0.69, "charge": -0.86, "hydrogen_bonds_accepted": 1, "angle_from_the_leaving_atom": 88}], "other_changing_bonds": [{"atoms": "O11–H43", "length_ang": 1.223, "bond_order": 0.4}, {"atoms": "O12–H42", "length_ang": 1.057, "bond_order": 0.59}, {"atoms": "O21–H44", "length_ang": 1.563, "bond_order": 0.16}, {"atoms": "O24–H42", "length_ang": 1.449, "bond_order": 0.23}, {"atoms": "O25–H43", "length_ang": 1.194, "bond_order": 0.43}]}, {"point": "the products' complex", "molecules": "Si₄H₁₀O₁₃ + H₃PO₄ + 3 H₂O", "free_energy_at_25_C_kJ_per_mol": {"ωB97M-V": 15.7, "PBE0-D3(BJ)": 3.8, "r²SCAN-D4": 2.1, "LC-ωPBE-D3(BJ)": 13.7, "ωB97M-V in C-PCM": 11.2}, "energy_without_thermal_terms_by_ωB97M-V_kJ_per_mol": -50.4, "centre": "Si9", "centre's_charge": 1.96, "centre's_neighbours": [{"atoms": "Si9–O12", "group": "OH(Si), which leaves", "length_ang": 3.55, "bond_order": 0, "charge": -0.9, "hydrogen_bonds_accepted": 1}, {"atoms": "Si9–O8", "group": "O(Si)", "length_ang": 1.619, "bond_order": 0.73, "charge": -1.01, "hydrogen_bonds_accepted": 0}, {"atoms": "Si9–O10", "group": "OH", "length_ang": 1.638, "bond_order": 0.74, "charge": -0.87, "hydrogen_bonds_accepted": 1}, {"atoms": "Si9–O11", "group": "OH", "length_ang": 1.634, "bond_order": 0.75, "charge": -0.87, "hydrogen_bonds_accepted": 1}, {"atoms": "Si9–O17", "group": "OH", "length_ang": 1.632, "bond_order": 0.74, "charge": -0.89, "hydrogen_bonds_accepted": 1}]}], "barrier": {"at_25_C_kJ_per_mol": {"ωB97M-V": 75.6, "PBE0-D3(BJ)": 85.9, "r²SCAN-D4": 77.4, "LC-ωPBE-D3(BJ)": 74.6, "ωB97M-V in C-PCM": 80.8}, "range_over_the_methods_kJ_per_mol": 11.3, "that_range_as_percent_of_ωB97M-V's_barrier": 15, "by_ωB97M-V_it_runs": "from the reactants' complex to saddle 2", "its_parts_by_ωB97M-V_kJ_per_mol": {"energy_in_a_vacuum": 91.6, "the_continuum": -23.9, "zero_point_energy": -0.9, "thermal_enthalpy": -5.9, "minus_T_times_entropy": 14.6}, "the_same_rise_by_the_structures'_B3LYP-D4_kJ_per_mol": 95.4}, "rates": [{"celsius": 25, "barrier_by_ωB97M-V_kJ_per_mol": 75.6, "log10_of_the_rate_per_second_with_1_mol_per_L_of_etchant": {"ωB97M-V": -0.4, "PBE0-D3(BJ)": -2.3, "r²SCAN-D4": -0.8, "LC-ωPBE-D3(BJ)": -0.3, "ωB97M-V in C-PCM": -1.4}, "log10_of_the_dilute_rate_constant_from_the_separate_reactants_by_ωB97M-V_L_per_mol_s": 2.1}, {"celsius": 80, "barrier_by_ωB97M-V_kJ_per_mol": 77.7, "log10_of_the_rate_per_second_with_1_mol_per_L_of_etchant": {"ωB97M-V": 1.4, "PBE0-D3(BJ)": -0.2, "r²SCAN-D4": 1.2, "LC-ωPBE-D3(BJ)": 1.5, "ωB97M-V in C-PCM": 0.6}}, {"celsius": 160, "barrier_by_ωB97M-V_kJ_per_mol": 96.1, "log10_of_the_rate_per_second_with_1_mol_per_L_of_etchant": {"ωB97M-V": 1.4, "PBE0-D3(BJ)": 2.0, "r²SCAN-D4": 3.1, "LC-ωPBE-D3(BJ)": 2.0, "ωB97M-V in C-PCM": 1.1}}], "another_path": {"mechanism": "associative: the centre takes a new group, and the bond breaks afterwards", "points": ["the reactants' complex", "saddle 1", "intermediate 1", {"point": "saddle 3", "what": "Between the two ends of its descents, H44 moves from O17 to O25.", "unstable_mode_per_cm": "252i", "that_mode_mostly_changes": ["O17–H44", "O25–H44"], "free_energy_at_25_C_kJ_per_mol": {"ωB97M-V": 69.1, "PBE0-D3(BJ)": 57.0, "r²SCAN-D4": 48.9, "LC-ωPBE-D3(BJ)": 61.8, "ωB97M-V in C-PCM": 73.1}, "energy_without_thermal_terms_by_ωB97M-V_kJ_per_mol": -13.5, "centre": "Si9", "centre's_charge": 1.88, "centre's_neighbours": [{"atoms": "Si9–O12", "group": "O(Si), which leaves", "length_ang": 1.798, "bond_order": 0.5, "charge": -1.0, "hydrogen_bonds_accepted": 1}, {"atoms": "Si9–O8", "group": "O(Si)", "length_ang": 1.65, "bond_order": 0.65, "charge": -1.02, "hydrogen_bonds_accepted": 0, "angle_from_the_leaving_atom": 92}, {"atoms": "Si9–O10", "group": "OH", "length_ang": 1.672, "bond_order": 0.71, "charge": -0.89, "hydrogen_bonds_accepted": 1, "angle_from_the_leaving_atom": 90}, {"atoms": "Si9–O11", "group": "OH", "length_ang": 1.689, "bond_order": 0.66, "charge": -0.86, "hydrogen_bonds_accepted": 1, "angle_from_the_leaving_atom": 89}, {"atoms": "Si9–O17", "group": "OH", "length_ang": 1.802, "bond_order": 0.51, "charge": -0.81, "hydrogen_bonds_accepted": 1, "angle_from_the_leaving_atom": 177}], "other_changing_bonds": [{"atoms": "O17–H44", "length_ang": 1.297, "bond_order": 0.34}, {"atoms": "O25–H44", "length_ang": 1.134, "bond_order": 0.5}]}, {"point": "intermediate 2", "what": "an adduct", "molecules": "Si₄H₉O₁₃⁻ + H₂PO₄⁻ + 2 H₃O⁺ + H₂O", "free_energy_at_25_C_kJ_per_mol": {"ωB97M-V": 68.2, "PBE0-D3(BJ)": 56.2, "r²SCAN-D4": 49.1, "LC-ωPBE-D3(BJ)": 60.1, "ωB97M-V in C-PCM": 72.1}, "energy_without_thermal_terms_by_ωB97M-V_kJ_per_mol": -11.3, "centre": "Si9", "centre's_charge": 1.88, "centre's_neighbours": [{"atoms": "Si9–O12", "group": "O(Si), which leaves", "length_ang": 1.805, "bond_order": 0.49, "charge": -1.0, "hydrogen_bonds_accepted": 1}, {"atoms": "Si9–O8", "group": "O(Si)", "length_ang": 1.65, "bond_order": 0.65, "charge": -1.02, "hydrogen_bonds_accepted": 0, "angle_from_the_leaving_atom": 91}, {"atoms": "Si9–O10", "group": "OH", "length_ang": 1.675, "bond_order": 0.71, "charge": -0.89, "hydrogen_bonds_accepted": 1, "angle_from_the_leaving_atom": 90}, {"atoms": "Si9–O11", "group": "OH", "length_ang": 1.691, "bond_order": 0.66, "charge": -0.86, "hydrogen_bonds_accepted": 1, "angle_from_the_leaving_atom": 89}, {"atoms": "Si9–O17", "group": "OH", "length_ang": 1.789, "bond_order": 0.52, "charge": -0.83, "hydrogen_bonds_accepted": 1, "angle_from_the_leaving_atom": 178}]}, {"point": "saddle 4", "what": "Between the two ends of its descents, Si9–O12 breaks, H38 moves from O25 to O21 and H42 moves from O24 to O12.", "unstable_mode_per_cm": "272i", "that_mode_mostly_changes": ["O24–H42", "O12–H42"], "free_energy_at_25_C_kJ_per_mol": {"ωB97M-V": 76.6, "PBE0-D3(BJ)": 66.3, "r²SCAN-D4": 57.7, "LC-ωPBE-D3(BJ)": 70.7, "ωB97M-V in C-PCM": 76.2}, "energy_without_thermal_terms_by_ωB97M-V_kJ_per_mol": -2.4, "centre": "Si9", "centre's_charge": 1.9, "centre's_neighbours": [{"atoms": "Si9–O12", "group": "OH(Si), which leaves", "length_ang": 1.974, "bond_order": 0.35, "charge": -0.9, "hydrogen_bonds_accepted": 0}, {"atoms": "Si9–O8", "group": "O(Si)", "length_ang": 1.636, "bond_order": 0.67, "charge": -1.01, "hydrogen_bonds_accepted": 0, "angle_from_the_leaving_atom": 87}, {"atoms": "Si9–O10", "group": "OH", "length_ang": 1.66, "bond_order": 0.72, "charge": -0.88, "hydrogen_bonds_accepted": 1, "angle_from_the_leaving_atom": 85}, {"atoms": "Si9–O11", "group": "OH", "length_ang": 1.673, "bond_order": 0.69, "charge": -0.86, "hydrogen_bonds_accepted": 1, "angle_from_the_leaving_atom": 86}, {"atoms": "Si9–O17", "group": "OH", "length_ang": 1.734, "bond_order": 0.59, "charge": -0.86, "hydrogen_bonds_accepted": 1, "angle_from_the_leaving_atom": 178}], "other_changing_bonds": [{"atoms": "O12–H42", "length_ang": 1.136, "bond_order": 0.49}, {"atoms": "O21–H38", "length_ang": 1.425, "bond_order": 0.24}, {"atoms": "O24–H42", "length_ang": 1.3, "bond_order": 0.34}, {"atoms": "O25–H38", "length_ang": 1.06, "bond_order": 0.58}]}, "the products' complex"], "barrier_at_25_C_kJ_per_mol": {"ωB97M-V": 90.9, "PBE0-D3(BJ)": 97.2, "r²SCAN-D4": 89.0, "LC-ωPBE-D3(BJ)": 89.1, "ωB97M-V in C-PCM": 93.4}}, "net_reaction": {"about": "That bond's reaction with the neutral reagent, between separate molecules in the continuum with no explicit water, each at 1 mol/L but for water, which is pure. Against eight measured equilibria, ωB97M-V's net reactions are 28 kJ/mol (109%) too favourable for the four in which HF replaces a borate's OH, and 6 (47%) off on average for the rest.", "smiles": "O + O[Si]1(O)O[Si](O)(O)O[Si](O)(O)O[Si](O)(O)O1 >> O[Si](O)(O)O[Si](O)(O)O[Si](O)(O)O[Si](O)(O)O", "free_energy_at_25_C_kJ_per_mol": {"ωB97M-V": 18.2, "PBE0-D3(BJ)": 13.9, "r²SCAN-D4": 12.4, "LC-ωPBE-D3(BJ)": 20.3, "CCSD(T)": 18.5, "ωB97M-V in C-PCM": 16.5}, "energy_without_thermal_terms_by_ωB97M-V_kJ_per_mol": -14.0}, "other_saddles_or_held_points": {"about": "These are the structures' own B3LYP-D4 energies, with no thermal terms, above the reactants' complex. None is on the paths above.", "list": [{"between": ["intermediate 1", "an adduct"], "is_a_saddle": true, "energy_kJ_per_mol": 99.7, "changing_bonds_ang": ["O–H 1.14", "O–H 1.29"]}]}, "starts_in_the_search": 9505, "series": ["Rings of O and Si(OH)₂, in which what changes is the ring's size", "Si(OH)₂–O in the ring Si(OH)₂O(Si(OH)₂O)₃ with each etchant"], "structures_ang": {"the separate cluster": ["O -1.624 3.190 -0.318", "Si -1.200 1.639 -0.131", "O -2.558 0.746 0.064", "O -0.313 1.378 1.206", "Si 0.744 0.370 1.949", "O 0.744 0.595 3.554", "O 2.270 0.676 1.484", "O 0.301 -1.152 1.548", "Si -0.327 -2.067 0.347", "O 0.066 -3.630 0.513", "O -1.952 -2.040 0.380", "O 0.244 -1.449 -1.058", "Si 0.665 -0.096 -1.854", "O 2.193 0.225 -1.349", "O 0.527 -0.235 -3.463", "O -0.345 1.110 -1.422", "H -0.971 3.853 -0.590", "H -3.277 0.826 -0.582", "H -0.074 0.477 4.060", "H 2.463 0.553 0.531", "H 0.997 -3.896 0.552", "H -2.369 -1.156 0.315", "H 2.697 0.932 -1.783", "H 1.099 -0.848 -3.950"], "the reactants' complex": ["O -0.264 1.257 2.616", "Si 1.352 1.122 2.454", "O 2.082 1.632 3.816", "O 1.860 2.007 1.183", "Si 1.846 2.398 -0.394", "O 0.425 3.113 -0.779", "O 3.081 3.399 -0.733", "O 2.062 1.065 -1.293", "Si 1.847 -0.525 -1.554", "O 0.311 -0.678 -2.093", "O 2.945 -1.084 -2.619", "O 2.077 -1.379 -0.206", "Si 2.169 -1.739 1.378", "O 1.189 -2.982 1.721", "O 3.696 -2.123 1.805", "O 1.795 -0.420 2.247", "O -1.025 -2.914 -1.828", "O -3.032 2.110 0.188", "P -2.431 0.755 -0.287", "O -1.461 1.125 -1.484", "O -1.701 0.001 0.784", "O -3.666 0.007 -0.861", "O -3.350 -1.779 -2.632", "O -1.311 -2.652 0.829", "O -1.347 3.588 1.429", "H -0.678 3.683 0.720", "H 1.939 2.539 4.125", "H -0.290 2.530 -1.114", "H 3.181 4.228 -0.241", "H -0.141 -1.575 -2.056", "H 2.945 -0.738 -3.525", "H 0.239 -2.915 1.431", "H 4.104 -2.921 1.437", "H -1.130 -2.968 -0.841", "H -0.660 -3.763 -2.121", "H -2.387 2.728 0.704", "H -0.800 0.402 -1.745", "H -0.831 0.768 1.953", "H -2.535 -2.296 -2.406", "H -3.521 -0.734 -1.573", "H -1.513 -1.679 0.848", "H -2.036 -3.091 1.299", "H -4.080 -2.417 -2.609", "H -0.955 2.917 2.029"], "saddle 1": ["O 4.132 2.697 0.635", "Si 3.260 1.345 0.392", "O 4.172 0.043 0.740", "O 1.908 1.348 1.303", "Si 0.409 0.810 1.620", "O 0.536 -0.736 2.146", "O -0.250 1.801 2.729", "O -0.524 0.830 0.294", "Si -0.781 0.981 -1.296", "O -0.531 2.437 -2.005", "O -1.946 -0.039 -1.881", "O 0.588 0.191 -1.917", "Si 2.042 0.743 -2.437", "O 2.953 -0.490 -2.982", "O 1.840 1.844 -3.623", "O 2.843 1.385 -1.180", "O -2.649 2.053 -0.511", "O -3.405 -3.481 1.414", "P -2.667 -2.097 1.091", "O -1.176 -2.337 0.917", "O -3.049 -1.156 2.188", "O -3.312 -1.701 -0.306", "O 2.512 -2.142 0.887", "O 0.597 -2.312 -0.852", "O -2.901 1.503 2.146", "H 4.510 2.866 1.511", "H 3.706 -0.826 0.791", "H -0.157 -1.365 1.797", "H -1.240 1.818 2.691", "H -1.166 3.136 -1.787", "H -1.642 -0.634 -2.586", "H 2.673 -0.982 -3.768", "H 1.090 2.451 -3.489", "H -3.473 1.806 -0.958", "H -2.799 -1.048 -0.858", "H -3.195 -4.202 0.796", "H -0.220 -2.343 -0.199", "H -3.647 1.878 2.637", "H 2.845 -2.970 1.269", "H 1.909 -1.741 1.561", "H 1.419 -2.319 -0.247", "H 0.595 -1.423 -1.308", "H -2.796 1.865 0.454", "H -3.011 0.511 2.182"], "intermediate 1": ["O -0.752 0.828 2.876", "Si 0.866 0.932 2.748", "O 1.439 1.731 4.048", "O 1.320 1.801 1.451", "Si 1.668 1.788 -0.145", "O 0.607 2.750 -0.931", "O 3.125 2.474 -0.398", "O 1.603 0.275 -0.689", "Si 1.152 -1.298 -0.886", "O 1.855 -2.243 -2.051", "O 0.066 -0.665 -2.357", "O 2.098 -1.941 0.402", "Si 2.649 -1.436 1.824", "O 3.006 -2.792 2.668", "O 3.939 -0.427 1.698", "O 1.524 -0.558 2.626", "O -1.583 -2.517 -3.362", "O -3.027 2.331 0.229", "P -2.583 1.066 -0.554", "O -1.551 1.318 -1.614", "O -2.038 0.053 0.531", "O -3.930 0.509 -1.102", "O -3.936 -1.854 -2.052", "O -1.198 4.024 0.800", "O -0.322 -1.739 -0.184", "H -1.396 -0.663 0.201", "H 1.251 1.395 4.936", "H -0.199 2.288 -1.284", "H 3.885 2.142 0.104", "H 2.529 -2.839 -1.691", "H -0.508 -1.364 -2.773", "H 3.418 -2.700 3.541", "H 4.705 -0.714 1.179", "H -1.292 -3.418 -3.147", "H -1.681 -2.507 -4.328", "H -2.289 3.004 0.485", "H -0.545 0.090 -2.129", "H -1.268 0.554 2.086", "H -3.098 -2.106 -2.509", "H -3.908 -0.447 -1.491", "H -0.442 3.718 0.250", "H -0.899 3.936 1.718", "H -4.046 -2.503 -1.339", "H -0.215 -2.276 0.616"], "saddle 2": ["O 3.857 2.905 0.883", "Si 3.229 1.448 0.543", "O 4.480 0.415 0.635", "O 2.049 1.047 1.605", "Si 0.636 0.238 1.639", "O 0.974 -1.312 1.230", "O 0.019 0.353 3.143", "O -0.409 0.892 0.590", "Si -0.995 1.282 -0.882", "O -0.319 2.497 -1.773", "O -2.238 2.300 -0.114", "O 0.347 0.165 -1.716", "Si 1.889 0.611 -2.186", "O 2.712 -0.736 -2.542", "O 1.838 1.508 -3.537", "O 2.553 1.420 -0.944", "O -2.161 0.286 -1.540", "O -3.543 -2.995 1.985", "P -2.593 -1.881 1.344", "O -1.343 -2.507 0.778", "O -2.397 -0.843 2.421", "O -3.500 -1.308 0.168", "O 3.250 -1.922 -0.161", "O -0.277 -2.259 -1.674", "O -3.118 1.603 2.027", "H 3.276 3.678 0.939", "H 4.252 -0.517 0.404", "H 0.164 -1.875 1.083", "H -0.871 -0.063 3.189", "H -0.619 3.395 -1.569", "H -2.959 2.614 -0.681", "H 2.976 -1.297 -1.767", "H 1.193 2.234 -3.528", "H -1.908 -0.299 -2.269", "H -3.027 -0.716 -0.479", "H -3.665 -3.786 1.432", "H -0.737 -2.408 -0.805", "H -4.088 1.659 2.020", "H 2.415 -1.877 0.366", "H 3.598 -2.820 -0.054", "H 0.506 -2.831 -1.657", "H 0.133 -0.870 -1.694", "H -2.700 1.946 0.962", "H -2.877 0.626 2.186"], "the products' complex": ["O 4.115 2.366 -0.081", "Si 3.338 0.932 -0.112", "O 4.305 -0.228 0.486", "O 2.007 1.130 0.794", "Si 0.780 0.766 1.780", "O 0.677 -0.834 2.054", "O 1.083 1.561 3.170", "O -0.605 1.298 1.097", "Si -1.348 1.850 -0.232", "O -0.409 2.908 -1.058", "O -2.748 2.504 0.300", "O 0.485 -0.381 -2.298", "Si 1.751 0.530 -2.787", "O 2.517 -0.068 -4.098", "O 1.179 2.014 -3.142", "O 2.895 0.551 -1.631", "O -1.688 0.639 -1.273", "O -3.561 -3.266 1.137", "P -2.634 -1.998 0.943", "O -1.181 -2.334 0.923", "O -2.997 -1.089 2.145", "O -3.157 -1.350 -0.387", "O 2.731 -2.362 0.968", "O 0.755 -2.613 -1.020", "O -4.437 0.963 1.885", "H 4.897 2.491 -0.640", "H 3.866 -1.098 0.673", "H -0.056 -1.371 1.637", "H 0.508 1.408 3.935", "H 0.014 3.648 -0.593", "H -3.304 2.997 -0.323", "H 2.015 -0.198 -4.916", "H 0.601 2.442 -2.472", "H -0.901 0.214 -1.733", "H -2.600 -0.597 -0.760", "H -3.371 -4.015 0.546", "H -0.007 -2.580 -0.398", "H -5.255 0.800 1.389", "H 2.057 -1.928 1.539", "H 3.040 -3.140 1.459", "H 1.538 -2.598 -0.426", "H 0.639 -1.261 -1.811", "H -3.906 1.574 1.325", "H -3.631 -0.276 2.006"], "saddle 3": ["O 4.114 2.628 0.750", "Si 3.185 1.342 0.392", "O 4.092 -0.006 0.604", "O 1.941 1.199 1.426", "Si 0.418 0.683 1.693", "O 0.508 -0.860 2.215", "O -0.318 1.652 2.801", "O -0.493 0.820 0.391", "Si -1.062 1.009 -1.146", "O -0.691 2.396 -2.001", "O -2.035 -0.196 -1.819", "O 0.385 0.194 -1.836", "Si 1.800 0.786 -2.367", "O 2.762 -0.410 -2.930", "O 1.566 1.900 -3.541", "O 2.638 1.455 -1.131", "O -2.541 1.749 -0.432", "O -3.486 -3.504 1.539", "P -2.755 -2.141 1.128", "O -1.266 -2.375 0.967", "O -3.153 -1.144 2.177", "O -3.405 -1.816 -0.281", "O 2.434 -2.309 0.755", "O 0.482 -2.252 -0.889", "O -2.979 1.391 1.932", "H 3.798 3.522 0.547", "H 4.924 -0.102 0.114", "H -0.205 -1.468 1.867", "H -0.067 1.604 3.736", "H -1.271 3.151 -1.823", "H -1.565 -0.779 -2.433", "H 2.468 -0.927 -3.694", "H 0.754 2.417 -3.367", "H -3.339 1.762 -0.981", "H -2.891 -1.175 -0.863", "H -3.249 -4.268 0.987", "H -0.298 -2.329 -0.222", "H -3.077 0.374 2.041", "H 3.127 -1.635 0.590", "H 1.903 -1.917 1.482", "H 1.336 -2.290 -0.304", "H 0.449 -1.320 -1.290", "H -2.135 1.624 2.387", "H -2.804 1.567 0.825"], "intermediate 2": ["O 4.161 2.573 0.768", "Si 3.135 1.353 0.445", "O 3.919 -0.047 0.789", "O 1.838 1.386 1.419", "Si 0.329 0.825 1.689", "O 0.448 -0.666 2.320", "O -0.457 1.854 2.712", "O -0.560 0.853 0.364", "Si -1.086 1.008 -1.193", "O -0.686 2.365 -2.090", "O -2.023 -0.237 -1.850", "O 0.394 0.180 -1.811", "Si 1.822 0.741 -2.338", "O 2.770 -0.475 -2.880", "O 1.612 1.848 -3.525", "O 2.668 1.408 -1.107", "O -2.578 1.761 -0.556", "O -3.487 -3.415 1.661", "P -2.746 -2.076 1.196", "O -1.252 -2.315 1.101", "O -3.182 -1.024 2.176", "O -3.350 -1.833 -0.248", "O 2.681 -2.511 0.384", "O 0.438 -2.227 -0.795", "O -3.065 1.480 1.837", "H 3.971 3.467 0.448", "H 4.814 -0.181 0.440", "H -0.200 -1.335 1.968", "H -0.216 1.883 3.651", "H -1.283 3.117 -1.970", "H -1.527 -0.833 -2.431", "H 2.469 -0.999 -3.638", "H 0.789 2.356 -3.370", "H -3.350 1.768 -1.140", "H -2.843 -1.202 -0.847", "H -3.238 -4.208 1.156", "H -0.302 -2.274 -0.080", "H -3.142 0.456 1.979", "H 3.109 -1.642 0.565", "H 2.549 -2.917 1.255", "H 1.343 -2.337 -0.308", "H 0.430 -1.296 -1.202", "H -2.226 1.749 2.289", "H -2.887 1.618 0.768"], "saddle 4": ["O 4.010 2.723 0.734", "Si 3.162 1.380 0.393", "O 4.144 0.091 0.616", "O 1.923 1.171 1.422", "Si 0.411 0.627 1.675", "O 0.509 -0.920 2.167", "O -0.346 1.577 2.788", "O -0.496 0.776 0.366", "Si -1.141 1.016 -1.117", "O -0.614 2.290 -2.041", "O -2.047 -0.210 -1.806", "O 0.428 0.065 -1.847", "Si 1.856 0.702 -2.373", "O 2.862 -0.488 -2.845", "O 1.589 1.736 -3.601", "O 2.600 1.446 -1.131", "O -2.537 1.793 -0.444", "O -3.597 -3.425 1.629", "P -2.811 -2.105 1.185", "O -1.339 -2.385 1.009", "O -3.177 -1.079 2.227", "O -3.476 -1.770 -0.218", "O 2.537 -2.308 0.767", "O 0.476 -2.211 -0.982", "O -2.963 1.387 2.018", "H 3.649 3.597 0.521", "H 4.980 0.041 0.129", "H -0.220 -1.522 1.827", "H -0.087 1.542 3.722", "H -1.118 3.110 -1.928", "H -1.583 -0.794 -2.425", "H 2.644 -1.021 -3.624", "H 0.779 2.264 -3.453", "H -3.305 1.906 -1.022", "H -2.941 -1.175 -0.821", "H -3.401 -4.211 1.091", "H -0.270 -2.311 -0.332", "H -3.079 0.337 2.100", "H 3.217 -1.620 0.622", "H 1.942 -1.906 1.435", "H 1.300 -2.296 -0.428", "H 0.462 -0.997 -1.447", "H -2.086 1.591 2.438", "H -2.844 1.586 1.004"]}, "run_times": ["search by a learned potential (OrbMol-v2) plus a model of solvation (44 atoms): 982 s on 32 vCPUs (Intel Xeon).", "convergence of saddles, with the descents to their ends, by B3LYP-D4 in C-PCM water, in PySCF, 6 runs (44 atoms): 2,261 to 4,207 s each on 32 vCPUs (AMD EPYC).", "relaxation of the lowest candidates by B3LYP-D4 in C-PCM water, in PySCF, 7 runs (44 atoms): 238 to 2,295 s each on 32 vCPUs (AMD EPYC, Intel Xeon).", "vibrations by B3LYP-D4 in C-PCM water, in PySCF, 38 runs (24 to 44 atoms): 601 to 1,952 s each on 32 vCPUs (AMD EPYC, Intel Xeon).", "def2-TZVPD single points in PySCF, in four functionals in SMD water, and in ωB97M-V also in C-PCM and a vacuum, 11 runs (44 atoms): 966 to 1,505 s each on 32 vCPUs (AMD EPYC, Intel Xeon).", "search by a learned potential (OrbMol-v2) plus a model of solvation, 4 runs (20 to 27 atoms): 356 to 636 s each on 16 vCPUs (AMD EPYC, Intel Xeon).", "relaxation of the lowest candidates by B3LYP-D4 in C-PCM water, in PySCF, 2 runs (24 to 27 atoms): 396 to 654 s each on 16 vCPUs (AMD EPYC).", "relaxation of the lowest candidates by B3LYP-D4 in C-PCM water, in PySCF, 2 runs (20 atoms): 146 to 182 s each on 8 vCPUs (AMD EPYC).", "vibrations by B3LYP-D4 in C-PCM water, in PySCF, 2 runs (20 atoms): 343 to 352 s each on 16 vCPUs (AMD EPYC, Intel Xeon).", "def2-TZVPD single points in PySCF, in four functionals in SMD water, and in ωB97M-V also in C-PCM and a vacuum, 3 runs (3 to 20 atoms): 18 to 464 s each on 4 vCPUs (AMD EPYC, Intel Xeon).", "search by a learned potential (OrbMol-v2) plus a model of solvation (3 atoms): 10 s on 4 vCPUs (AMD EPYC).", "relaxation of the lowest candidates by B3LYP-D4 in C-PCM water, in PySCF (3 atoms): 17 s on 4 vCPUs (AMD EPYC).", "vibrations by B3LYP-D4 in C-PCM water, in PySCF (3 atoms): 7 s on 4 vCPUs (AMD EPYC).", "def2-TZVPD single points in PySCF, in four functionals in SMD water, and in ωB97M-V also in C-PCM and a vacuum, 2 runs (24 to 27 atoms): 772 to 920 s each on 8 vCPUs (AMD EPYC)."]}